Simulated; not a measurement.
{"formula": "Tl2PbCuF6", "space_group": "P-1", "property": "magnetic ground state among collinear orders", "method": {"name": "r²SCAN+U (U = 3 eV on Cu)", "program": "dft", "known_error": "It can choose the wrong order, or give one to a crystal that really has none, and on three antiferromagnets of divalent Cu in our tests, r²SCAN with a U made the strongest coupling 1.3 to 1.9 times the measured one. Its competing phases and elements may have used any of our builds. Put on one zero, their energies agreed within 0.13 meV per atom in nine of ten, but about one magnetic run in fifty ended in another state."}, "notes": ["The moments are spins alone, and a site's is that within a sphere whose radius is about 0.4 of its atom's shortest bond.", "A label such as F1 counts that element's sites, in the structure's order.", "The values with spin–orbit coupling rest on a further run, with no atom moved and the spins started along c. All the others leave it out.", "In our tests on five chlorides and bromides, the gap in r²SCAN with a U was up to 1.5 eV too narrow. We have tested no fluoride, whose gap may be several eV too narrow.", "Where Cu is beyond divalent, the gap and the moments can be false: r²SCAN with a U gave both to LaCuO₃, whose films are paramagnetic metals (Wang et al., arXiv:2504.07369, 2025)."], "caution": "Some of these results are doubtful; see the notes after them.", "values": {"magnetic_order": "antiferromagnetic", "kind_of_order_is_decided_in_this_method": true, "net_moment_μB_per_formula_unit": 0.0, "site_moments_μB": {"Cu": [0.8, -0.8], "F1": [0.04, -0.04], "F3": [0.04, -0.04]}, "with_spin_orbit": {"sizes_of_spin_moments_μB": {"Cu": 0.79}}, "without_it_on_the_same_k_points": {"sizes_of_spin_moments_μB": {"Cu": 0.8}}, "list_of_orders": [{"order": "the ground state's order (spins opposed in none of the Cu–Cu pairs at 6.04 Å, all at 6.08 Å and all at 6.16 Å)", "energy_meV_per_magnetic_atom": -3.1}, {"order": "spins opposed in none of the Cu–Cu pairs at 6.04 Å, all at 6.08 Å and none at 6.16 Å", "energy_meV_per_magnetic_atom": -3.0}, {"order": "spins opposed in all of the Cu–Cu pairs at 6.04 Å, none at 6.08 Å and none at 6.16 Å", "energy_meV_per_magnetic_atom": -2.9}, {"order": "spins opposed in all of the Cu–Cu pairs at 6.04 Å, none at 6.08 Å and all at 6.16 Å", "energy_meV_per_magnetic_atom": -2.9}, {"order": "parallel spins", "energy_meV_per_magnetic_atom": 0}]}, "structure": {"cell": {"a": 6.075, "b": 6.038, "c": 6.159, "alpha": 116.2, "beta": 118.52, "gamma": 90.16}, "sites": [["Tl", "2i", 0.2595, 0.7321, 0.5024], ["Pb", "1a", 0, 0, 0], ["Cu", "1e", 0.5, 0.5, 0], ["F", "2i", 0.2202, 0.6598, 0.9742], ["F", "2i", 0.3028, 0.2949, 0.5079], ["F", "2i", 0.3234, 0.2222, 0.9831]], "relaxed_in": "r²SCAN+U (U = 3 eV on Cu)", "starting_structure": "a calculated one from the Alexandria database"}, "ground_state": {"method": "r²SCAN+U", "program": "dft", "energy_above_hull_meV_per_atom": 45}, "notes_on_the_results": {"notes": ["By their coarse meshes of k-points, the list's energies can be several meV off.", "Spins are parallel out to 6.04 Å, and opposed in all of the Cu–Cu pairs at 6.08 Å and in all at 6.16 Å. The spins form alternating (1 0 −1) layers, 5.0 Å apart. With its spins parallel, the net moment is 1.00 μB per formula unit, which counts the spin outside the spheres too.", "This is the lowest state found from nine collinear starts. The list's distances and energies, per Cu, are from rougher runs with fewer k-points, on the structure relaxed from parallel spins. With the full k-points, and relaxed only where that promised a gain, this state lies 3.0 meV per Cu below parallel spins. Relaxing this order promised next to no gain, so its structure is the one to which the parallel start relaxed. The list leaves out further states, from −1.6 up.", "The electrons with a U may settle in several states, and this is the lowest that a search found in this cell."]}}